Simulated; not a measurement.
{"formula": "NH3SO3", "space_group": "Pbca", "property": "orbital make-up of the electronic states", "method": {"name": "r²SCAN+rVV10, with Löwdin's projections of the states", "program": "our DFT code", "known_error": "In our tests on 61 crystals, our DFT code and VASP agreed within 0.05 eV on a centre and 1 point on a share nine times in ten, but another choice of orbitals often changes a share by 10 to 60% of itself, and typically moves a centre by 0.1 eV, or by 0.3 for an early metal's d and 0.7 for a metal's p."}, "notes": ["Our DFT code projects the states on free atoms' orbitals, made orthogonal by Löwdin's method, and our own script averages over energy, so counts and shares are approximate.", "A shell's centre is the mean energy of the middle 80% of its filled states, over all its element's atoms, and its marks are the means around their 10% and 90% points. Its count includes its share of the bonds, so a formally empty shell has one too.", "What a shell has below the lowest energy that is counted, as in the 2s bands of N, O and F, is left out, so its count can be short.", "Energies are from the valence-band top, and states are counted down to −12 eV. A shell may have gaps between its marks, so its centre is a mean and needn't be a level. Weight in a distant band can pull a mark far out, and the centre too.", "The shares of the highest filled and the lowest empty state are means over any states that are degenerate with them. Those within 0.3 eV can differ, since a flatter band nearby can outweigh that state.", "The remaining notes are on the crystal's structure and ground state.", "In a crystal of molecules, the gap in r²SCAN+rVV10 was typically 35 to 45% narrower than by G₀W₀ in our tests."], "caution": "Some of these results are doubtful; see the notes after them.", "values": {"filled_shells": {"N 2p": {"electrons_per_atom": 4.2, "centre_eV": -6.41, "lower_mark_eV": -8.6, "upper_mark_eV": -2.0}, "H 1s": {"electrons_per_atom": 0.4, "centre_eV": -7.04, "lower_mark_eV": -8.5, "upper_mark_eV": -4.7}, "S 3p": {"electrons_per_atom": 1.4, "centre_eV": -6.21, "lower_mark_eV": -8.9, "upper_mark_eV": -3.5}, "O 2p": {"electrons_per_atom": 4.8, "centre_eV": -2.45, "lower_mark_eV": -6.1, "upper_mark_eV": -0.3}}, "shares_within_0.3_eV_of_the_valence_band_top_percent": {"O 2p": 98, "N 2p": 1, "the rest": 1}, "shares_within_0.3_eV_of_the_conduction_band_bottom_percent": {"H 1s": 34, "O 2p": 8, "S 3p": 1, "N 2p": 1, "the rest": 56}, "shares_of_the_highest_filled_state_percent": {"O 2p": 98, "N 2p": 1, "the rest": 1}, "shares_of_the_lowest_empty_state_percent": {"H 1s": 35, "O 2p": 7, "S 3p": 1, "the rest": 56}}, "structure": {"cell": {"a": 7.962, "b": 9.199, "c": 7.926}, "sites": [["N", "8c", 0.2384, 0.0785, 0.0384], ["H", "8c", 0.145, 0.5724, 0.0953], ["H", "8c", 0.1948, 0.5251, 0.5142], ["H", "8c", 0.2507, 0.6334, 0.9255], ["S", "8c", 0.0905, 0.1713, 0.1677], ["O", "8c", 0.0531, 0.6794, 0.4435], ["O", "8c", 0.0713, 0.0736, 0.3092], ["O", "8c", 0.1737, 0.1929, 0.7028]], "relaxed_in": "r²SCAN+rVV10", "starting_structure": "a calculated one from the Materials Project"}, "ground_state": {"method": "r²SCAN+rVV10", "program": "our DFT code", "energy_above_hull_meV_per_atom": 23, "magnetic_order": "none"}, "notes_on_the_results": {"notes": ["The rest of the states lies in shells that aren't named, such as most elements' outer s, or in no orbital, as between the atoms. At the conduction-band bottom it is so large that the named shells are a poor description.", "The remaining notes are on the crystal's structure and ground state.", "Learned potentials relaxed some other structures of this formula and put them higher, and DFT didn't calculate them, so one may still be lower."]}, "run_times": {"this_property": ["Our DFT code, r²SCAN+rVV10 single point with density of states (64 atoms, 48 k-points, 294-point k-mesh for the density of states): 79 s on 16 vCPUs (Intel Xeon)."]}}